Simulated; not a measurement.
{"material": "Pt on BP(001)", "family": "semiconductors under one contact", "design": {"semiconductor": "BP", "face": "(001)", "contact": "Pt"}, "name": "Pt on BP(001)", "semiconductor": "BP", "semiconductor_face": "(001)", "contact": "Pt", "contact_structure": "fcc", "contact_space_group": "Fm-3m", "spin": "none, so any magnetic order is left out", "terminating_element": null, "segregated_element": null, "method": "Periodic cells of alternating semiconductor and contact, each with two interfaces and its own orientation of the contact, which takes the strain. The learned potential PET-MAD chose each cell's endings and arrangement. Our DFT code then relaxed all but the semiconductor's middle in r²SCAN (PAW, 480 eV). A barrier joins r²SCAN's Fermi level to the bulk's HSE06 band edges through the electrostatic potential in that middle, with spin–orbit coupling in the valence edge. It and the interface energy are means of the cell's two interfaces. The interface energy is against the bulk semiconductor and the strained contact, whose strain energy is the learned potential's, at the chemical potentials given, which are in the middle of any range that is left free, and against the pure element for any added atoms. That with no reservoir has each cell at the potentials that favour it least, of those that the two crystals allow. A relaxation has settled once its forces are under 0.12 eV/Å and the next step promises under 0.03 eV, or once they are under 0.35 eV/Å and two steps have gained under 0.03 eV.", "check_against_measurements": {"summary": "The calculated electron barriers were compared with 84 published values, for cleanly laid metals and a few silicides on 16 semiconductors, and their difference between two semiconductors under one contact was 0.42 eV off (root mean square), or 0.38 eV without two partly finished cases. Diamond, SiC, GaN and ZnO were then set aside, as their barriers had been 0.6 to 1.2 eV off in separate checks of changing the contact, and on the other eleven it was 0.30 eV off, against 0.58 eV for predicting none, with barriers that were 0.16 eV too low on average, and nearly 0.4 eV on ZnS, ZnTe and CdTe. The difference between two contacts on one III–V crystal was worse than predicting none, and so was that between two nitrides or other such compounds on Si or Ge. On Ge, counting a later comparison, six of the seven contacts that were calculated under 0.35 eV measure 0.49 to 0.60. The ordered alloys, InAs, GaSb, AlSb, AlP, BP, BAs, BeTe, CdSe, the polar faces of CdS, compound contacts on any of these but Si and Ge, hole barriers, interface energies and the effect of changing the face are unchecked.", "properties": {"electron barrier": {"bar": "missed, with an error in a change of 0.42 eV, against a bar of 0.40 and 1.50 for predicting no change, once two partly finished cases are counted", "least_change_taken_as_resolved": "0.45 eV"}}, "failed": {"a barrier's change between two contacts on one III–V crystal": "an error in a change of 0.22 eV, against a bar of 0.40 and 0.17 for predicting no change", "a barrier's change between two nitrides or other such compounds on Si or Ge": "an error in a change of 0.36 eV, against a bar of 0.40 and 0.26 for predicting no change"}}, "notes": ["every interface is clean and at 0 K; the search lets the outer 3 to 4 Å of each crystal mix, which for a reactive metal can take up most or all of the contact, as that may be only 11 Å thick", "the search is short and can miss the lowest arrangement, and the barriers have no image lowering or band bending", "the k-mesh is shifted to leave out the zone's centre, so states at a band's very edge aren't sampled; a negative barrier means that the Fermi level lies in the band, and its size is rough", "VASP supplied the band edges' small steps from the k-mesh to the true extrema, and the spin–orbit shift"], "caution": "Some of these results are doubtful; see the notes after them.", "electron_barrier_eV": 1.37, "hole_barrier_eV": 0.58, "hse06_band_gap_eV": 1.95, "interface_energy_J_per_m2": -0.64, "interface_energy_with_no_reservoir_J_per_m2": -0.07, "values_are": "means over the cells", "cells_without_a_result": 0, "barrier_standard_error_eV": 0.1, "barrier_standard_error_is": "from the 0.14 eV by which such a contact's cells usually scatter", "chemical_potentials_against_the_elements_eV": {"B": -0.48, "P": -0.48, "Pt": 0.0}, "cells": [{"contact_face": "(100)", "contact_strains_percent": [2.9, 2.9], "area_angstrom2": 41.1, "formula": "B40P46Pt33", "electron_barrier_eV": 1.4, "hole_barrier_eV": 0.54, "interface_energy_J_per_m2": -0.39, "k_mesh": [4, 4, 1], "largest_force_eV_per_angstrom": 0.186, "relaxation_settled": false, "thickest_mixed_layer_angstrom": 1.7, "contact_atoms": 33, "contact_atoms_over_3.6_angstrom_from_the_semiconductors": 15, "structure_from_the_learned_potential": {"lattice_angstrom": [[6.409, 0.0, 0.0], [0.0, 6.409, 0.0], [-2.24, 1.306, 38.293]], "species": ["Pt", "Pt", "Pt", "Pt", "Pt", "P", "Pt", "Pt", "Pt", "Pt", "P", "P", "P", "P", "B", "B", "B", "B", "P", "P", "P", "P", "B", "B", "B", "B", "P", "P", "P", "P", "B", "B", "B", "B", "P", "P", "P", "P", "B", "B", "B", "B", "P", "P", "P", "P", "B", "B", "B", "B", "P", "P", "P", "P", "B", "B", "B", "B", "P", "P", "P", "P", "B", "B", "B", "B", "P", "P", "P", "P", "B", "B", "B", "B", "P", "P", "P", "P", "B", "B", "B", "B", "P", "P", "P", "P", "B", "B", "B", "B", "P", "P", "P", "P", "Pt", "Pt", "Pt", "Pt", "P", "Pt", "Pt", "Pt", "Pt", "Pt", "Pt", "Pt", "Pt", "Pt", "Pt", "Pt", "Pt", "Pt", "Pt", "Pt", "Pt", "Pt", "Pt", "Pt", "Pt"], "cartesian_positions_angstrom": [[4.994, 0.224, -14.09], [1.044, 1.693, -14.287], [3.217, 3.248, -13.776], [2.448, -0.563, -14.123], [6.502, 4.415, -13.89], [5.334, 2.498, -13.836], [1.782, 4.782, -11.77], [4.616, 4.851, -11.84], [1.792, 1.564, -11.757], [4.597, 1.648, -11.752], [1.617, 3.187, -10.209], [1.627, 6.386, -10.208], [4.816, 6.402, -10.22], [4.772, 3.263, -10.21], [0.009, 6.4, -9.104], [-0.009, 3.21, -9.113], [3.22, 6.405, -9.063], [3.2, 3.218, -9.05], [-0.005, 1.602, -7.966], [3.211, 1.602, -7.936], [0.006, 4.803, -7.953], [3.203, 4.812, -7.921], [4.812, 1.6, -6.805], [1.598, 1.607, -6.812], [4.814, 4.806, -6.802], [1.598, 4.811, -6.798], [1.597, 0.005, -5.67], [1.6, 3.206, -5.67], [4.811, -0.0, -5.669], [4.812, 3.202, -5.671], [3.206, 3.204, -4.536], [3.204, 0.001, -4.536], [6.41, 3.204, -4.532], [6.409, 0.002, -4.531], [3.205, 4.807, -3.399], [3.205, 1.602, -3.399], [6.409, 4.807, -3.399], [6.409, 1.602, -3.399], [4.807, 1.602, -2.266], [4.807, 4.807, -2.266], [1.602, 1.602, -2.266], [1.602, 4.807, -2.266], [4.807, 3.205, -1.133], [4.807, 0.0, -1.133], [1.602, 3.205, -1.133], [1.602, 0.0, -1.133], [0.0, 0.0, 0.0], [0.0, 3.205, 0.0], [3.205, 0.0, 0.0], [3.205, 3.205, 0.0], [0.0, 1.602, 1.133], [0.0, 4.807, 1.133], [3.205, 1.602, 1.133], [3.205, 4.807, 1.133], [1.602, 4.807, 2.266], [1.602, 1.602, 2.266], [4.807, 4.807, 2.266], [4.807, 1.602, 2.266], [1.602, 0.0, 3.399], [1.602, 3.205, 3.399], [4.807, 0.0, 3.399], [4.807, 3.205, 3.399], [3.204, 3.205, 4.536], [3.204, -0.001, 4.535], [-0.0, 3.205, 4.534], [-0.0, -0.001, 4.535], [3.203, 4.807, 5.674], [3.204, 1.601, 5.669], [-0.001, 4.806, 5.672], [-0.001, 1.602, 5.667], [4.808, 1.602, 6.802], [1.6, 1.601, 6.802], [4.807, 4.807, 6.81], [1.599, 4.806, 6.811], [4.809, 0.005, 7.943], [1.6, 0.003, 7.942], [4.805, 3.199, 7.941], [1.597, 3.197, 7.942], [3.205, 0.004, 9.071], [3.2, 3.197, 9.073], [6.41, 0.005, 9.084], [6.404, 3.199, 9.078], [3.207, 4.806, 10.192], [3.199, 1.597, 10.225], [6.406, 4.801, 10.208], [6.407, 1.606, 10.239], [1.612, 4.81, 11.321], [4.799, 4.791, 11.334], [1.606, 1.613, 11.386], [4.794, 1.592, 11.376], [1.658, 3.24, 12.487], [4.796, 3.196, 12.492], [4.783, 6.382, 12.481], [1.584, 6.391, 12.479], [0.037, 3.421, 14.028], [6.374, 6.218, 14.029], [3.25, 3.407, 14.116], [3.178, 6.224, 14.044], [0.872, 2.654, 16.112], [2.807, 1.517, 16.159], [4.219, 5.566, 16.407], [1.635, 4.77, 16.051], [0.083, 0.535, 16.561], [5.022, 3.025, 16.369], [-0.46, 4.94, 18.369], [3.322, 3.71, 18.345], [0.837, 2.472, 18.411], [4.56, 1.132, 18.391], [2.094, -0.18, 18.355], [3.98, 5.615, 20.286], [1.409, 4.355, 20.283], [5.253, 3.036, 20.283], [2.713, 1.749, 20.291], [0.14, 0.478, 20.276], [2.037, -0.175, 22.246], [-0.488, 4.995, 22.205], [3.268, 3.733, 22.159], [0.805, 2.457, 22.179], [4.636, 1.054, 22.179]]}, "structure_relaxed_in_r2scan": {"lattice_angstrom": [[6.409, 0.0, 0.0], [0.0, 6.409, 0.0], [-3.179, 1.07, 38.332]], "species": ["Pt", "Pt", "Pt", "Pt", "Pt", "P", "Pt", "Pt", "Pt", "Pt", "P", "P", "P", "P", "B", "B", "B", "B", "P", "P", "P", "P", "B", "B", "B", "B", "P", "P", "P", "P", "B", "B", "B", "B", "P", "P", "P", "P", "B", "B", "B", "B", "P", "P", "P", "P", "B", "B", "B", "B", "P", "P", "P", "P", "B", "B", "B", "B", "P", "P", "P", "P", "B", "B", "B", "B", "P", "P", "P", "P", "B", "B", "B", "B", "P", "P", "P", "P", "B", "B", "B", "B", "P", "P", "P", "P", "B", "B", "B", "B", "P", "P", "P", "P", "Pt", "Pt", "Pt", "Pt", "P", "Pt", "Pt", "Pt", "Pt", "Pt", "Pt", "Pt", "Pt", "Pt", "Pt", "Pt", "Pt", "Pt", "Pt", "Pt", "Pt", "Pt", "Pt", "Pt", "Pt"], "cartesian_positions_angstrom": [[5.598, -0.046, -14.108], [2.041, 1.349, -14.324], [4.385, 2.807, -14.16], [3.084, -1.16, -14.144], [7.021, 3.943, -14.146], [6.429, 1.899, -13.336], [1.737, 4.81, -11.802], [4.708, 4.808, -11.888], [1.796, 1.63, -11.738], [4.677, 1.573, -11.793], [1.611, 3.258, -10.18], [1.643, 6.374, -10.196], [4.816, 6.342, -10.233], [4.78, 3.242, -10.25], [0.013, 6.398, -9.111], [-0.017, 3.204, -9.112], [3.235, 6.393, -9.067], [3.216, 3.221, -9.068], [0.0, 1.598, -7.97], [3.22, 1.601, -7.95], [0.004, 4.801, -7.956], [3.215, 4.806, -7.923], [4.818, 1.603, -6.813], [1.608, 1.599, -6.823], [4.821, 4.809, -6.802], [1.605, 4.802, -6.807], [1.601, -0.002, -5.677], [1.604, 3.199, -5.677], [4.814, 0.002, -5.672], [4.817, 3.202, -5.673], [3.21, 3.204, -4.54], [3.208, 0.002, -4.539], [6.416, 3.203, -4.535], [6.414, 0.002, -4.535], [3.205, 4.807, -3.399], [3.205, 1.602, -3.399], [6.409, 4.807, -3.399], [6.409, 1.602, -3.399], [4.807, 1.602, -2.266], [4.807, 4.807, -2.266], [1.602, 1.602, -2.266], [1.602, 4.807, -2.266], [4.807, 3.205, -1.133], [4.807, 0.0, -1.133], [1.602, 3.205, -1.133], [1.602, 0.0, -1.133], [0.0, 0.0, 0.0], [0.0, 3.205, 0.0], [3.205, 0.0, 0.0], [3.205, 3.205, 0.0], [0.0, 1.602, 1.133], [0.0, 4.807, 1.133], [3.205, 1.602, 1.133], [3.205, 4.807, 1.133], [1.602, 4.807, 2.266], [1.602, 1.602, 2.266], [4.807, 4.807, 2.266], [4.807, 1.602, 2.266], [1.602, 0.0, 3.399], [1.602, 3.205, 3.399], [4.807, 0.0, 3.399], [4.807, 3.205, 3.399], [3.205, 3.204, 4.538], [3.205, -0.002, 4.536], [0.0, 3.204, 4.537], [0.0, -0.002, 4.536], [3.204, 4.807, 5.677], [3.205, 1.6, 5.672], [0.001, 4.807, 5.676], [0.001, 1.601, 5.672], [4.81, 1.601, 6.808], [1.602, 1.6, 6.808], [4.809, 4.807, 6.815], [1.602, 4.804, 6.816], [4.812, 0.005, 7.952], [1.6, 0.002, 7.951], [4.811, 3.2, 7.947], [1.6, 3.198, 7.949], [3.206, 0.006, 9.08], [3.206, 3.201, 9.075], [6.413, 0.003, 9.099], [6.41, 3.199, 9.09], [3.207, 4.806, 10.198], [3.202, 1.609, 10.228], [6.417, 4.798, 10.223], [6.414, 1.609, 10.248], [1.624, 4.811, 11.348], [4.798, 4.784, 11.336], [1.612, 1.627, 11.395], [4.798, 1.606, 11.379], [1.663, 3.244, 12.526], [4.77, 3.206, 12.51], [4.785, 6.383, 12.451], [1.637, 6.409, 12.473], [0.012, 3.378, 14.079], [6.396, 6.278, 14.01], [3.237, 3.309, 14.166], [3.233, 6.231, 14.063], [0.459, 1.774, 15.72], [2.596, 1.2, 16.341], [3.904, 5.142, 16.412], [1.464, 3.821, 16.365], [0.046, -0.284, 16.592], [4.902, 2.639, 16.404], [-0.624, 4.369, 18.432], [3.205, 3.126, 18.447], [0.629, 1.835, 18.385], [4.474, 0.566, 18.367], [1.986, -0.773, 18.422], [3.886, 5.022, 20.305], [1.273, 3.725, 20.299], [5.134, 2.431, 20.3], [2.578, 1.159, 20.273], [0.007, -0.11, 20.287], [1.934, -0.738, 22.172], [-0.598, 4.412, 22.186], [3.191, 3.084, 22.131], [0.662, 1.77, 22.159], [4.44, 0.493, 22.213]]}}, {"contact_face": "(111)", "contact_strains_percent": [-2.4, -6.1], "area_angstrom2": 61.6, "formula": "B54P63Pt51", "electron_barrier_eV": 1.33, "hole_barrier_eV": 0.62, "interface_energy_J_per_m2": -0.89, "k_mesh": [4, 4, 1], "largest_force_eV_per_angstrom": 0.102, "relaxation_settled": true, "thickest_mixed_layer_angstrom": 2.6, "contact_atoms": 51, "contact_atoms_over_3.6_angstrom_from_the_semiconductors": 23, "structure_from_the_learned_potential": {"lattice_angstrom": [[3.205, 6.409, 0.0], [-6.409, 6.409, 0.0], [-2.695, -1.646, 36.029]], "species": ["Pt", "Pt", "Pt", "Pt", "Pt", "Pt", "Pt", "Pt", "P", "Pt", "P", "Pt", "Pt", "Pt", "Pt", "Pt", "Pt", "P", "P", "P", "P", "P", "P", "B", "B", "B", "B", "B", "B", "P", "P", "P", "P", "P", "P", "B", "B", "B", "B", "B", "B", "P", "P", "P", "P", "P", "P", "B", "B", "B", "B", "B", "B", "P", "P", "P", "P", "P", "P", "B", "B", "B", "B", "B", "B", "P", "P", "P", "P", "P", "P", "B", "B", "B", "B", "B", "B", "P", "P", "P", "P", "P", "P", "B", "B", "B", "B", "B", "B", "P", "P", "P", "P", "P", "P", "B", "B", "B", "B", "B", "B", "P", "P", "P", "P", "P", "P", "B", "B", "B", "B", "B", "B", "P", "P", "P", "P", "P", "P", "B", "B", "B", "B", "B", "B", "P", "P", "P", "P", "P", "P", "Pt", "Pt", "Pt", "Pt", "Pt", "Pt", "P", "Pt", "Pt", "Pt", "Pt", "Pt", "Pt", "Pt", "Pt", "Pt", "Pt", "Pt", "Pt", "Pt", "Pt", "Pt", "Pt", "Pt", "Pt", "Pt", "Pt", "Pt", "Pt", "Pt", "Pt", "Pt", "Pt", "Pt", "Pt", "Pt", "Pt"], "cartesian_positions_angstrom": [[-4.828, 8.527, -14.793], [3.999, 5.948, -14.187], [1.616, 4.837, -14.769], [-0.142, 9.631, -13.756], [1.752, 7.548, -14.719], [-0.362, 6.352, -13.672], [-3.076, 6.337, -13.692], [-0.638, 3.602, -13.866], [-1.845, 8.198, -14.335], [-3.031, 9.887, -13.256], [0.122, 1.499, -13.045], [-4.365, 7.973, -11.789], [-1.538, 8.007, -11.698], [-4.454, 4.808, -11.761], [-1.662, 4.829, -11.712], [1.231, 4.802, -11.893], [1.3, 8.004, -11.861], [1.618, 3.239, -10.288], [-4.762, 6.388, -10.207], [-1.555, 9.648, -10.179], [1.563, 6.371, -10.285], [-1.627, 3.176, -10.212], [-1.591, 6.402, -10.136], [-6.418, 6.408, -9.154], [-3.2, 9.663, -9.117], [0.018, 3.16, -9.13], [-3.197, 6.421, -9.046], [0.016, 9.61, -9.03], [0.027, 6.4, -9.055], [-3.185, 11.236, -7.967], [0.009, 1.582, -7.97], [-3.206, 8.04, -7.964], [0.006, 4.776, -7.955], [-3.199, 4.822, -7.921], [0.01, 8.001, -7.913], [1.621, 4.788, -6.828], [-4.797, 8.015, -6.822], [-1.595, 11.221, -6.789], [-1.582, 1.604, -6.799], [-1.596, 4.802, -6.802], [-1.611, 8.019, -6.803], [-1.587, 3.212, -5.666], [-1.596, 6.41, -5.676], [-1.597, 9.609, -5.665], [-4.798, 6.422, -5.671], [1.604, 3.197, -5.673], [1.604, 6.394, -5.689], [3.206, 6.408, -4.541], [0.012, 3.204, -4.53], [0.009, 6.414, -4.54], [0.009, 9.616, -4.536], [-3.196, 6.411, -4.534], [-3.204, 9.612, -4.533], [0.0, 1.602, -3.399], [0.0, 4.807, -3.399], [0.0, 8.012, -3.399], [-3.205, 4.807, -3.399], [-3.205, 8.012, -3.399], [-3.205, 11.216, -3.399], [-1.602, 11.216, -2.266], [-4.807, 8.012, -2.266], [1.602, 4.807, -2.266], [1.602, 8.012, -2.266], [-1.602, 4.807, -2.266], [-1.602, 8.012, -2.266], [-4.807, 6.409, -1.133], [1.602, 3.205, -1.133], [1.602, 6.409, -1.133], [-1.602, 3.205, -1.133], [-1.602, 6.409, -1.133], [-1.602, 9.614, -1.133], [0.0, 9.614, 0.0], [-3.205, 6.409, 0.0], [-3.205, 9.614, 0.0], [3.205, 6.409, 0.0], [0.0, 3.205, 0.0], [0.0, 6.409, 0.0], [-3.205, 4.807, 1.133], [-3.205, 8.012, 1.133], [-3.205, 11.216, 1.133], [0.0, 1.602, 1.133], [0.0, 4.807, 1.133], [0.0, 8.012, 1.133], [1.602, 8.012, 2.266], [-1.602, 4.807, 2.266], [-1.602, 8.012, 2.266], [-1.602, 11.216, 2.266], [-4.807, 8.012, 2.266], [1.602, 4.807, 2.266], [-1.602, 3.205, 3.399], [-1.602, 6.409, 3.399], [-1.602, 9.614, 3.399], [-4.807, 6.409, 3.399], [1.602, 3.205, 3.399], [1.602, 6.409, 3.399], [3.204, 6.418, 4.536], [-0.001, 3.201, 4.532], [0.001, 6.389, 4.537], [0.0, 9.609, 4.535], [-3.205, 6.408, 4.537], [-3.204, 9.626, 4.533], [-0.008, 1.606, 5.679], [0.0, 4.792, 5.686], [-0.001, 7.999, 5.66], [-3.207, 4.802, 5.671], [-3.204, 8.019, 5.662], [-3.211, 11.225, 5.676], [1.608, 4.802, 6.82], [-1.612, 4.799, 6.811], [-1.616, 1.604, 6.81], [-1.61, 11.222, 6.803], [-1.602, 8.01, 6.798], [-4.802, 8.012, 6.798], [1.602, 6.409, 7.944], [-4.813, 6.416, 7.933], [-1.612, 6.408, 7.933], [-1.612, 3.201, 7.967], [-1.618, 9.612, 7.936], [-4.792, 9.602, 7.966], [3.208, 6.408, 9.064], [-0.009, 6.41, 9.06], [-3.218, 6.416, 9.06], [0.008, 3.205, 9.101], [-0.039, 9.622, 9.098], [-3.184, 9.603, 9.135], [0.004, 7.994, 10.19], [-0.004, 1.591, 10.199], [-3.206, 4.837, 10.204], [-3.201, 11.244, 10.217], [0.029, 4.817, 10.214], [-3.248, 7.969, 10.261], [-1.589, 7.594, 11.784], [-1.609, 1.574, 11.74], [-1.592, 4.83, 11.757], [-4.796, 5.111, 11.831], [-4.87, 7.945, 11.853], [1.627, 4.908, 11.776], [-1.438, 9.544, 12.94], [1.542, 3.362, 14.094], [-2.984, 11.713, 14.139], [0.263, 8.507, 14.13], [-0.325, 1.453, 14.056], [-1.69, 6.608, 14.294], [-0.987, 4.012, 14.18], [0.869, 5.952, 14.11], [-4.243, 7.218, 14.492], [-3.554, 4.703, 14.382], [-2.42, 9.176, 14.95], [-0.428, 5.295, 16.588], [-1.1, 7.872, 16.909], [-3.694, 8.504, 17.412], [-2.402, 3.377, 16.645], [-1.703, 10.446, 17.39], [2.19, 4.589, 16.549], [-3.01, 5.946, 16.904], [-5.551, 6.556, 16.785], [1.485, 7.211, 16.474], [0.246, 2.714, 16.532], [0.2, 6.516, 18.97], [-0.514, 9.039, 19.546], [-3.126, 9.677, 20.055], [-1.814, 4.589, 19.058], [-4.328, 5.16, 19.82], [2.766, 5.707, 18.957], [-2.439, 7.159, 19.47], [-5.097, 7.754, 19.753], [-1.141, 1.995, 18.817], [0.802, 3.867, 19.083]]}, "structure_relaxed_in_r2scan": {"lattice_angstrom": [[3.205, 6.409, 0.0], [-6.409, 6.409, 0.0], [-2.722, -1.622, 35.971]], "species": ["Pt", "Pt", "Pt", "Pt", "Pt", "Pt", "Pt", "Pt", "P", "Pt", "P", "Pt", "Pt", "Pt", "Pt", "Pt", "Pt", "P", "P", "P", "P", "P", "P", "B", "B", "B", "B", "B", "B", "P", "P", "P", "P", "P", "P", "B", "B", "B", "B", "B", "B", "P", "P", "P", "P", "P", "P", "B", "B", "B", "B", "B", "B", "P", "P", "P", "P", "P", "P", "B", "B", "B", "B", "B", "B", "P", "P", "P", "P", "P", "P", "B", "B", "B", "B", "B", "B", "P", "P", "P", "P", "P", "P", "B", "B", "B", "B", "B", "B", "P", "P", "P", "P", "P", "P", "B", "B", "B", "B", "B", "B", "P", "P", "P", "P", "P", "P", "B", "B", "B", "B", "B", "B", "P", "P", "P", "P", "P", "P", "B", "B", "B", "B", "B", "B", "P", "P", "P", "P", "P", "P", "Pt", "Pt", "Pt", "Pt", "Pt", "Pt", "P", "Pt", "Pt", "Pt", "Pt", "Pt", "Pt", "Pt", "Pt", "Pt", "Pt", "Pt", "Pt", "Pt", "Pt", "Pt", "Pt", "Pt", "Pt", "Pt", "Pt", "Pt", "Pt", "Pt", "Pt", "Pt", "Pt", "Pt", "Pt", "Pt", "Pt"], "cartesian_positions_angstrom": [[-4.893, 8.537, -14.821], [3.98, 5.985, -14.169], [1.591, 4.849, -14.764], [-0.125, 9.681, -13.721], [1.72, 7.577, -14.709], [-0.327, 6.358, -13.604], [-3.055, 6.299, -13.702], [-0.629, 3.621, -13.84], [-1.794, 8.189, -14.254], [-3.036, 9.886, -13.309], [0.101, 1.516, -13.06], [-4.391, 7.987, -11.798], [-1.576, 8.012, -11.686], [-4.449, 4.806, -11.749], [-1.674, 4.838, -11.688], [1.249, 4.818, -11.86], [1.296, 7.997, -11.841], [1.606, 3.237, -10.267], [-4.766, 6.396, -10.19], [-1.574, 9.649, -10.157], [1.561, 6.379, -10.254], [-1.629, 3.171, -10.195], [-1.608, 6.415, -10.11], [-6.421, 6.409, -9.138], [-3.214, 9.652, -9.099], [0.005, 3.168, -9.118], [-3.209, 6.421, -9.016], [0.009, 9.6, -9.028], [0.015, 6.399, -9.047], [-3.211, 11.232, -7.951], [-0.003, 1.589, -7.961], [-3.211, 8.039, -7.931], [0.008, 4.783, -7.948], [-3.196, 4.805, -7.907], [0.005, 8.0, -7.906], [1.601, 4.804, -6.805], [-4.814, 8.015, -6.809], [-1.607, 11.219, -6.802], [-1.592, 1.602, -6.798], [-1.589, 4.798, -6.795], [-1.608, 8.015, -6.794], [-1.599, 3.203, -5.66], [-1.6, 6.407, -5.666], [-1.606, 9.616, -5.666], [-4.807, 6.412, -5.672], [1.6, 3.203, -5.667], [1.604, 6.408, -5.67], [3.206, 6.408, -4.536], [-0.0, 3.206, -4.532], [0.002, 6.41, -4.535], [-0.003, 9.615, -4.533], [-3.206, 6.408, -4.535], [-3.206, 9.612, -4.533], [0.0, 1.602, -3.399], [0.0, 4.807, -3.399], [0.0, 8.012, -3.399], [-3.205, 4.807, -3.399], [-3.205, 8.012, -3.399], [-3.205, 11.216, -3.399], [-1.602, 11.216, -2.266], [-4.807, 8.012, -2.266], [1.602, 4.807, -2.266], [1.602, 8.012, -2.266], [-1.602, 4.807, -2.266], [-1.602, 8.012, -2.266], [-4.807, 6.409, -1.133], [1.602, 3.205, -1.133], [1.602, 6.409, -1.133], [-1.602, 3.205, -1.133], [-1.602, 6.409, -1.133], [-1.602, 9.614, -1.133], [0.0, 9.614, 0.0], [-3.205, 6.409, 0.0], [-3.205, 9.614, 0.0], [3.205, 6.409, 0.0], [0.0, 3.205, 0.0], [0.0, 6.409, 0.0], [-3.205, 4.807, 1.133], [-3.205, 8.012, 1.133], [-3.205, 11.216, 1.133], [0.0, 1.602, 1.133], [0.0, 4.807, 1.133], [0.0, 8.012, 1.133], [1.602, 8.012, 2.266], [-1.602, 4.807, 2.266], [-1.602, 8.012, 2.266], [-1.602, 11.216, 2.266], [-4.807, 8.012, 2.266], [1.602, 4.807, 2.266], [-1.602, 3.205, 3.399], [-1.602, 6.409, 3.399], [-1.602, 9.614, 3.399], [-4.807, 6.409, 3.399], [1.602, 3.205, 3.399], [1.602, 6.409, 3.399], [3.204, 6.408, 4.536], [-0.001, 3.207, 4.538], [0.0, 6.409, 4.539], [-0.0, 9.618, 4.534], [-3.205, 6.408, 4.536], [-3.205, 9.613, 4.534], [-0.001, 1.606, 5.671], [-0.005, 4.804, 5.679], [0.003, 8.017, 5.668], [-3.206, 4.805, 5.676], [-3.203, 8.013, 5.67], [-3.209, 11.214, 5.669], [1.605, 4.802, 6.81], [-1.609, 4.806, 6.819], [-1.604, 1.607, 6.808], [-1.611, 11.212, 6.806], [-1.6, 8.015, 6.804], [-4.804, 8.019, 6.806], [1.602, 6.41, 7.927], [-4.812, 6.413, 7.924], [-1.607, 6.416, 7.938], [-1.604, 3.202, 7.962], [-1.614, 9.61, 7.952], [-4.794, 9.615, 7.965], [3.205, 6.417, 9.054], [0.001, 6.402, 9.064], [-3.218, 6.417, 9.061], [0.012, 3.209, 9.102], [-0.027, 9.618, 9.099], [-3.191, 9.604, 9.14], [0.008, 7.995, 10.188], [-0.01, 1.594, 10.195], [-3.19, 4.834, 10.189], [-3.211, 11.25, 10.199], [0.028, 4.818, 10.223], [-3.259, 7.969, 10.261], [-1.597, 7.58, 11.785], [-1.604, 1.622, 11.754], [-1.588, 4.81, 11.767], [-4.805, 5.075, 11.808], [-4.888, 7.898, 11.851], [1.629, 4.971, 11.78], [-1.428, 9.526, 12.946], [1.547, 3.346, 14.037], [-2.955, 11.688, 14.116], [0.262, 8.487, 14.121], [-0.328, 1.435, 14.074], [-1.677, 6.605, 14.27], [-0.982, 4.0, 14.192], [0.885, 5.933, 14.145], [-4.217, 7.211, 14.43], [-3.536, 4.701, 14.313], [-2.418, 9.17, 14.935], [-0.444, 5.291, 16.583], [-1.11, 7.874, 16.888], [-3.726, 8.483, 17.382], [-2.437, 3.379, 16.619], [-1.739, 10.46, 17.446], [2.162, 4.585, 16.494], [-3.029, 5.955, 16.82], [-5.569, 6.544, 16.672], [1.487, 7.215, 16.479], [0.233, 2.717, 16.528], [0.212, 6.509, 18.925], [-0.488, 9.051, 19.478], [-3.117, 9.689, 19.953], [-1.816, 4.603, 18.967], [-4.302, 5.154, 19.849], [2.82, 5.738, 18.891], [-2.408, 7.178, 19.359], [-5.04, 7.744, 19.761], [-1.095, 1.997, 18.806], [0.819, 3.867, 19.058]]}}], "notes_on_the_results": {"notes": ["in cells 1 and 2 the two interfaces together are rich in the semiconductor's anions, as the search could choose among a face's endings and add atoms; a real contact with fewer to draw on could have another barrier", "the relaxation of cell 1 stopped before it had settled, so those values aren't a fully relaxed interface's", "in all of its cells the two crystals have mixed, so the interface isn't abrupt: the barrier there is that of the mixed layer found, and not of the contact's own crystal and face, and the interface energy includes the heat of that reaction, as far as this thin cell and short search let it go", "the search could add or remove atoms at the chemical potentials given, as if from a reservoir, and the interface energy includes what that gained; had the two crystals been their only source, with pure elements left over, the same cells would give −0.07 J/m², or less if those elements reacted in turn"]}, "run_times": ["structure search with the learned potential PET-MAD, 2 runs (119 to 168 atoms): 787 to 1,442 s each on 16 vCPUs (AMD EPYC).", "r²SCAN relaxation in our DFT code, 2 runs (119 to 168 atoms): 122 to 323 s each on 16 vCPUs (AMD EPYC).", "r²SCAN single point in our DFT code (119 atoms): 217 s on 16 vCPUs (AMD EPYC).", "r²SCAN single point in our DFT code (168 atoms): 171 s on 16 vCPUs (AMD EPYC)."]}